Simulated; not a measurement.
{"formula": "HgZn3Se4", "space_group": "Pmn2_1", "property": "point defect", "of": {"defect": "Se on Hg's site"}, "method": {"name": "DD-RSH-CAM supercell at one k-point, with the atoms held where r²SCAN+rVV10 left them after a search in PBEsol, and corrected for its size", "program": "VASP 6.6.1, with our DFT code for the band gap and the permittivities, and pydefect 0.10.1 for the correction", "known_error": "This sort of defect wasn't checked systematically, but donors' levels deeper than 0.1 eV were 0.4 eV from measured ones on average, and anion vacancies' 0.2 eV."}, "notes": ["Charges from +4 to −2 were calculated, in a supercell of 48 atoms whose images lie 9.7 Å apart. There, at one mean-value k-point, away from Γ, VASP relaxed 27 defect structures with PBEsol, and then, with r²SCAN+rVV10, the best at each charge that the defect held. A relaxation stops, often at its first step in the second functional, once it is predicted to gain under 4 meV more in the first or 8 meV in the second, and that gain is counted. One that runs out of steps may have up to 50 meV left. The size correction (after Kumagai and Oba) uses a static permittivity of 10.9 to 11.7 by axis.", "Only the nearest neighbours are listed, so longer bonds may be left out.", "The remaining notes are on the crystal's structure and ground state.", "Without spin–orbit coupling, a narrow gap in r²SCAN+rVV10 of a compound of Sb, Te, Hg or Tl can be too wide as well as too narrow."], "caution": "Some of these results are doubtful; see the notes after them.", "values": {"host_band_gap_eV": 2.2, "stable_charges": [2, 1, 0, -2], "further_charges_may_be_stable": true, "transition_levels": [{"charges": "+2/+1", "above_valence_band_eV": 0.22, "below_conduction_band_eV": 1.98}, {"charges": "+1/0", "above_valence_band_eV": 0.51, "below_conduction_band_eV": 1.68}, {"charges": "0/-2", "above_valence_band_eV": 1.82, "below_conduction_band_eV": 0.38}]}, "structure": {"cell": {"a": 8.127, "b": 7.031, "c": 6.69}, "sites": [["Hg", "2a", 0, 0.1651, 0], ["Zn", "2a", 0, 0.8261, 0.4948], ["Zn", "4b", 0.2495, 0.3357, 0.4927], ["Se", "2a", 0, 0.161, 0.3953], ["Se", "2a", 0, 0.8109, 0.86], ["Se", "4b", 0.2364, 0.6579, 0.3583]], "relaxed_in": "r²SCAN+rVV10", "starting_structure": "a calculated one from the Alexandria database"}, "ground_state": {"method": "r²SCAN+rVV10", "program": "our DFT code", "energy_above_hull_meV_per_atom": 15, "magnetic_order": "none"}, "notes_on_the_results": {"notes": ["VASP then ran DD-RSH-CAM on five of the defect's structures and on the perfect cell, with the atoms held. Those are the states that were stable in r²SCAN or might become so, and the hybrid hasn't tested any other charge. The valence-band top is the perfect cell's highest level, moved by r²SCAN's step from its k-point to the true top, and the gap of 2.2 eV is DD-RSH-CAM's by our DFT code. These values leave out spin–orbit coupling, which narrows the ground state's gap by 0.10 eV. DD-RSH-CAM's share of exact exchange falls from 100% at short range to 14% at long range, which is the inverse of the crystal's electronic permittivity, and is half way between at 0.4 Å.", "As the Fermi level rises through the gap, the defect's charge goes from +2 to +1, then 0, then −2. (+2/+1) lies 0.22 eV above the valence-band top and 1.98 eV below the conduction-band bottom. (+1/0) lies 0.51 eV above the valence-band top and 1.68 eV below the conduction-band bottom. (0/−2) lies 1.82 eV above the valence-band top and 0.38 eV below the conduction-band bottom. It takes more than one electron at once, but there the charge −1 lies 0.08 eV higher, so near that a negative U isn't shown.", "Counting from the valence-band top, the study from r²SCAN+rVV10's energies, in HSE06's gap of 1.7 eV, has (+1/0) at 0.29 eV; (0/−2) at 1.44 eV. That puts (+1/0) 1.40 eV and (0/−2) 0.25 eV below HSE06's conduction-band bottom.", "At a charge of +2, it has 4 Se at 2.56 to 2.66 Å, where Hg had 4 Se at 2.65 Å. At a charge of +1, with one unpaired electron and 87% of the atoms' spin on two Se, it has 4 Se at 2.56 to 3.10 Å, where Hg had 4 Se at 2.65 Å, and lies 0.6 Å off the site. At a charge of 0, it has 3 Se at 2.56 to 2.60 Å, where Hg had 4 Se at 2.65 Å (of which 1 Se is now 3.43 Å away), and lies 0.9 Å off the site. At a charge of −2, it has 1 Zn at 2.41 Å and 2 Se at 2.43 to 2.79 Å, where Hg had 4 Se at 2.65 Å (of which 2 Se are now 3.48 Å away), and lies 1.5 Å off the site, and one Se atom has moved 0.8 Å away from the defect's site.", "That near the valence-band top, and at so high a charge, (+2/+1) may not lie in the gap at all, given the error of the correction for the cell's size."]}, "run_times": {"this_property": ["Our DFT code, r²SCAN DFPT permittivity and Born charges with their ground state (16 atoms, 72 k-points, 294-point k-mesh for the density and further k-points of its own for the field's response): 3.8 min on 16 vCPUs (AMD EPYC).", "Our DFT code, RPA@r²SCAN dielectric matrix at one q-point with its ground state (16 atoms, 2 k-points, 1,595 empty bands, 150 eV screening cutoff): 49 s on 16 vCPUs (AMD EPYC).", "Our DFT code, DD-RSH-CAM single point (16 atoms, 54 k-points): 3.8 min on 16 vCPUs (AMD EPYC).", "Our DFT code, r²SCAN single point, 2 runs (16 atoms): 26 s (36 k-points) and 62 s (96 k-points) on 4 vCPUs (Intel Xeon).", "Our DFT code, r²SCAN single point with band energies (16 atoms, 36 k-points, bands at 72 k-points): 19 s on 16 vCPUs (AMD EPYC).", "Our DFT code, r²SCAN single point with band energies, 2 runs (16 atoms): 12 s (36 k-points, bands at 5 k-points) and 51 s (54 k-points, bands at 4 k-points) on 4 vCPUs.", "Our DFT code, HSE06 single point (16 atoms, 54 k-points): 4.9 min on 16 vCPUs (AMD EPYC).", "Our DFT code, r²SCAN DFPT Γ-point phonons, permittivity and Born charges with their ground state (16 atoms, 72 k-points, 150-point k-mesh for the density and further k-points of its own for the field's response): 16 min on 4 vCPUs (Intel Xeon 6975P-C).", "pydefect, finite-size charge corrections, 29 runs: 1 to 4 s each on 4 vCPUs (AMD EPYC), summing to 71 s.", "Its runs, timed or not, include those on the perfect crystal, and the semilocal search for the defect's structures."]}}